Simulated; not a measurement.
{"formula": "Ca2PdAu3Ga4", "space_group": "P-4m2", "property": "orbital make-up of the electronic states", "method": {"name": "r²SCAN, with Löwdin's projections of the states", "program": "our DFT code", "known_error": "In our tests on 61 crystals, our DFT code and VASP agreed within 0.05 eV on a centre and 1 point on a share nine times in ten, but another choice of orbitals often changes a share by 10 to 60% of itself, and typically moves a centre by 0.1 eV, or by 0.3 for an early metal's d and 0.7 for a metal's p."}, "notes": ["Our DFT code projects the states on free atoms' orbitals, made orthogonal by Löwdin's method, and our own script averages over energy, so counts and shares are approximate.", "A shell's centre is the mean energy of the middle 80% of its filled states, over all its element's atoms, and its marks are the means around their 10% and 90% points. Its count includes its share of the bonds, so a formally empty shell has one too.", "Energies are from the Fermi level, and states are counted down to −12 eV, or −17 for Ga 4s and Ga 4p. A shell may have gaps between its marks, so its centre is a mean and needn't be a level. Weight in a distant band can pull a mark far out, and the centre too.", "Densities of states are of both spins, and are converged to about 5%, except beside narrow peaks and in dips. Those at the Fermi level are averaged over about 0.1 eV, so beside a steep edge they take in its tail.", "The rest of the states lies in shells that aren't named, such as most elements' outer s, or in no orbital, as between the atoms. Most metals' empty p shells aren't projected on, so their neighbours' counts and shares take in part of that weight.", "The empty d shell of Ca is projected on for the shares, and not for the counts.", "The d shell of Ca is wide enough to take in part of the neighbours' states, so its weight at the Fermi level can be too high.", "These states are calculated without spin–orbit coupling, which would split Au 5d."], "values": {"filled_shells": {"Pd 4d": {"electrons_per_atom": 9.4, "centre_eV": -3.23, "lower_mark_eV": -4.9, "upper_mark_eV": -2.0}, "Au 5d": {"electrons_per_atom": 9.6, "centre_eV": -5.33, "lower_mark_eV": -6.4, "upper_mark_eV": -3.9}, "Ga 4s": {"electrons_per_atom": 1.4, "centre_eV": -6.54, "lower_mark_eV": -9.3, "upper_mark_eV": -1.6}, "Ga 4p": {"electrons_per_atom": 2.5, "centre_eV": -3.18, "lower_mark_eV": -6.9, "upper_mark_eV": -0.4}}, "states_at_the_fermi_level_per_eV_per_atom": 0.4, "mean_states_per_eV_per_atom_in_ranges_from_the_fermi_level": {"−1.5 to 0 eV": 0.39, "−0.3 to 0 eV": 0.41, "0 to 0.3 eV": 0.4, "0 to 1.5 eV": 0.37}, "shares_at_the_fermi_level_percent": {"Ga 4p": 51, "Ca 3d": 20, "Au 5d": 8, "Pd 4d": 6, "Ga 4s": 5, "the rest": 11}, "states_at_the_fermi_level_per_eV_per_atom_of_its_element": {"Ca 3d": 0.39, "Pd 4d": 0.26, "Au 5d": 0.1, "Ga 4s": 0.046, "Ga 4p": 0.51}}, "structure": {"cell": {"a": 4.274, "c": 10.84}, "sites": [["Ca", "2g", 0, 0.5, 0.2488], ["Pd", "1a", 0, 0, 0], ["Au", "1b", 0.5, 0.5, 0], ["Au", "2g", 0, 0.5, 0.6398], ["Ga", "1c", 0.5, 0.5, 0.5], ["Ga", "1d", 0, 0, 0.5], ["Ga", "2g", 0, 0.5, 0.8725]], "relaxed_in": "r²SCAN", "starting_structure": "a calculated one from the Alexandria database"}, "ground_state": {"method": "r²SCAN", "program": "our DFT code", "energy_above_hull_meV_per_atom": 13, "magnetic_order": "none"}, "notes_on_the_results": {"notes": ["Within 1.5 eV of the Fermi level the density of states, per eV and atom and averaged over about 0.1 eV, is highest (0.47) at −0.45 eV. Within 1.5 eV of the Fermi level it is lowest (0.29) at +1.40 eV."]}, "run_times": {"this_property": ["Our DFT code, r²SCAN single point with density of states, 2 runs (10 atoms, 256 k-points, 1,350-point k-mesh for the density of states): 29 to 34 s each on 16 vCPUs (AMD EPYC).", "Of these, the runs added for the analysis of the shells (methods run: r²SCAN) used 7.7 vCPU-minutes.", "Of these, the runs added for the analysis of the Fermi level (methods run: r²SCAN) used 9.1 vCPU-minutes.", "A calculation may also rest on runs that weren't added for it."]}}